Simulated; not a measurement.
{"formula": "Sc3Fe2Ge4", "space_group": "P-1", "property": "relaxed structure and formation energy", "method": {"name": "r²SCAN", "program": "dft", "known_error": "On magnetic metals in our tests, it missed measured formation enthalpies by 0.08 eV per atom and volumes by 2% on average. Its competing phases and elements may have used any of our builds. Put on one zero, their energies agreed within 0.13 meV per atom in nine of ten, but about one magnetic run in fifty ended in another state."}, "notes": ["A learned potential took the relaxation's first steps, and DFT finished it. No distortion of lower symmetry was looked for, except any that an order of spins or orbitals brings, so the crystal may be unstable against one.", "The hull is built from a list of measured and predicted phases of these elements, in the same method. Most of those were relaxed by a learned potential and then loosely by DFT, which in a few left the potential's cell as it was.", "In our tests the cohesive energies of 22 transition metals missed by 0.4 eV per atom on average, and a compound carries its elements' errors in proportion.", "The states at the Fermi level are averaged over about 0.1 eV.", "A label such as Sc1 counts that element's sites, in the structure's order.", "The formation energy is relative to hcp Sc (ferromagnetic in r²SCAN, unlike the real metal; the moments lower that metal by about 40 meV per Sc atom), ferromagnetic bcc Fe and diamond Ge.", "r²SCAN puts the magnetic metals Cr, Fe and Co too low in energy beside many of their compounds, so one that has been made can seem unstable, most of all where that element is among its competing phases. In our tests, the formation energies of CoSb, Co₂P, Zr₂Co, HfCo₂, FeGe, FeSi and Cr₃Si lay about 0.1 to 0.2 eV per atom above measured ones, but those of Pt's alloys with Cr or Fe (CrPt₃, FePt, FePt₃ and Fe₃Pt) lay about as far below.", "r²SCAN can give a metal moments that are too large, or that the real one lacks, and can choose the wrong order."], "caution": "Some of these results are doubtful; see the notes after them.", "structure": {"cell": {"a": 3.947, "b": 5.659, "c": 7.779, "alpha": 108.16, "beta": 90.46, "gamma": 109.4}, "sites": [["Sc", "1a", 0, 0, 0], ["Sc", "2i", 0.3674, 0.7482, 0.305], ["Fe", "2i", 0.3365, 0.6037, 0.6183], ["Ge", "2i", 0.0568, 0.1502, 0.3914], ["Ge", "2i", 0.2996, 0.5901, 0.9248]], "relaxed_in": "r²SCAN", "before_relaxation": {"source": "a calculated one from the Alexandria database", "space_group": "C2/m", "cell": {"a": 10.069, "b": 4.129, "c": 7.687, "beta": 109.98}, "sites": [["Sc", "2a", 0, 0, 0], ["Sc", "4i", 0.3726, 0, 0.3107], ["Fe", "4i", 0.3201, 0, 0.6368], ["Ge", "4i", 0.0904, 0, 0.4], ["Ge", "4i", 0.2891, 0, 0.9212]]}}, "values": {"formation_energy_eV_per_atom": -0.583, "energy_above_hull_meV_per_atom": 42, "cohesive_energy_eV_per_atom": 4.69, "band_gap_eV": 0.0, "states_at_fermi_level_per_eV_per_atom": 0.4, "unenhanced_sommerfeld_coefficient_mJ_per_K2_per_mol_of_atoms": 0.95, "density_g_per_cm3": 5.77, "volume_Å3_per_atom": 17.17, "magnetic_order": "antiferromagnetic", "kind_of_order_is_decided_in_this_method": true, "net_moment_μB_per_formula_unit": 0.0, "dimensions_of_bonding": 3, "is_polar": false, "nearest_neighbours_Å": {"Fe–Ge": 2.35, "Sc–Ge": 2.79}, "neighbours": {"Sc1": "8 Ge (6 at 2.85 to 2.88 and 2 at 3.39 Å), 2 Fe at 3.54 Å and 4 Sc (2 at 3.63 and 2 at 3.71 Å) [2 more Fe at 3.67 Å]", "Sc2": "7 Ge at 2.79 to 3.05 Å, 4 Fe at 2.79 to 3.31 Å and 3 Sc (1 at 3.32, 1 at 3.63 and 1 at 3.71 Å) [1 more Ge at 3.48 Å]", "Fe": "4 Ge at 2.35 to 2.49 Å, 2 Fe at 2.48 and 2.89 Å and 4 Sc at 2.79 to 3.31 Å", "Ge1": "3 Fe (1 at 2.35, 1 at 2.42 and 1 at 2.49 Å), 1 Ge at 2.69 Å and 5 Sc at 2.82 to 3.05 Å", "Ge2": "1 Fe at 2.41 Å, 2 Ge at 2.59 and 2.68 Å and 6 Sc (5 at 2.79 to 2.87 and 1 at 3.39 Å)"}, "lowest_mixture_of_other_formulas": [{"formula": "ScGe", "space_group": "Cmcm", "share_of_atoms": 0.593, "formation_energy_eV_per_atom": -0.895, "structure_is_from": "the Materials Project"}, {"formula": "ScFe6Ge4", "space_group": "R-3m", "share_of_atoms": 0.407, "formation_energy_eV_per_atom": -0.232, "structure_is_from": "OQMD"}], "energy_above_that_mixture_meV_per_atom": 42}, "notes_on_the_results": {"notes": ["The crystal's relaxation began in space group C2/m with 9 atoms in the primitive cell, and didn't keep that symmetry.", "No other structure of this formula was found to lie lower.", "Against the structure on which the magnetic orders were first compared, the lowest one's relaxation strains the crystal by up to 2.8% and shifts atoms by up to 0.14 Å."]}, "run_times": {"relaxation_and_ground_state": ["The learned potential PET-OMat, first guess at the structure, which DFT may not use (9 atoms): 9 s on 4 vCPUs (AMD EPYC).", "r²SCAN single point, 2 runs (9 atoms): 14 s (72 k-points, spin-polarised) and 16 s (288 k-points, light settings) on 4 vCPUs (AMD EPYC).", "r²SCAN single point, 18 runs (spin-polarised): from 11 s (9 atoms, 288 k-points, light settings) to 78 s (18 atoms, 324 k-points) on 16 vCPUs (AMD EPYC), summing to 7.4 min.", "r²SCAN relaxation, 8 runs (spin-polarised): from 15 s (9 atoms, 240 k-points, 3 steps) to 81 s (18 atoms, 144 k-points, 7 steps) on 16 vCPUs (AMD EPYC), summing to 6.0 min.", "r²SCAN single point with band energies (18 atoms, 324 k-points, bands at 404 k-points, spin-polarised): 2.0 min on 16 vCPUs (AMD EPYC).", "Together these used 4.2 vCPU-hours."]}}